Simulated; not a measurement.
{"formula": "LaTaON2", "space_group": "P2_1/c", "property": "electric field gradients and quadrupole couplings", "method": {"name": "r²SCAN", "program": "dft", "known_error": "In our tests on 74 crystals, 83 quadrupole couplings of various elements lay typically 10% from the measured ones, and within 25% four times in five, though small ones can be far off."}, "notes": ["The gradients are for atoms at rest. Vzz is the tensor's principal value of largest size. A coupling is the size of eQVzz/h, for the isotope's tabulated quadrupole moment Q (Stone, IAEA, INDC(NDS)-0833, 2021). A site's number counts its element's sites in the structure's order.", "Spin–orbit coupling is left out, which can move the gradients at and beside Ta. In our tests it moved some heavy elements' by next to nothing, and Bi's in Bi₂Se₃ by over half.", "The remaining notes are on the crystal's structure and ground state.", "The gap in r²SCAN is typically 20 to 30% too narrow, by our tests."], "caution": "Some of these results are doubtful; see the notes after them.", "structure": {"cell": {"a": 8.045, "b": 8.17, "c": 11.388, "beta": 134.96}, "sites": [["La", "4e", 0.0221, 0.2433, 0.0103], ["La", "4e", 0.4758, 0.7438, 0.4871], ["Ta", "4e", 0.0165, 0.0075, 0.2617], ["Ta", "4e", 0.493, 0.506, 0.2387], ["O", "4e", 0.22, 0.5382, 0.4993], ["O", "4e", 0.2989, 0.0328, 0.7991], ["N", "4e", 0.0053, 0.7486, 0.2217], ["N", "4e", 0.201, 0.5297, 0.9996], ["N", "4e", 0.2838, 0.0242, 0.283], ["N", "4e", 0.485, 0.246, 0.2117]], "relaxed_in": "r²SCAN", "starting_structure": "a calculated one from the Open Quantum Materials Database"}, "values": {"sites": {"La1": {"Vzz_1e21_V_per_m2": -11.9, "asymmetry": 0.66, "isotope": "139La", "quadrupole_coupling_size_MHz": 59.2, "highest_NQR_line_MHz": 12.1}, "La2": {"Vzz_1e21_V_per_m2": -9.94, "asymmetry": 0.52, "isotope": "139La", "quadrupole_coupling_size_MHz": 49.5, "highest_NQR_line_MHz": 10.3}, "Ta1": {"Vzz_1e21_V_per_m2": -16.0, "asymmetry": 0.73, "isotope": "181Ta", "quadrupole_coupling_size_MHz": 1230, "highest_NQR_line_MHz": 248}, "Ta2": {"Vzz_1e21_V_per_m2": -15.8, "asymmetry": 0.52, "isotope": "181Ta", "quadrupole_coupling_size_MHz": 1213, "highest_NQR_line_MHz": 252}, "O1": {"Vzz_1e21_V_per_m2": -1.93, "asymmetry": 0.94, "isotope": "17O", "quadrupole_coupling_size_MHz": 1.19, "highest_NQR_line_MHz": 0.319}, "O2": {"Vzz_1e21_V_per_m2": -2.37, "asymmetry": 0.76, "isotope": "17O", "quadrupole_coupling_size_MHz": 1.47, "highest_NQR_line_MHz": 0.404}, "N1": {"Vzz_1e21_V_per_m2": -2.45, "asymmetry": 0.56, "Vzz_axis": "towards a neighbouring Ta", "isotope": "14N", "quadrupole_coupling_size_MHz": 1.21, "highest_NQR_line_MHz": 1.08}, "N2": {"Vzz_1e21_V_per_m2": -2.49, "asymmetry": 0.79, "Vzz_axis": "towards a neighbouring Ta", "isotope": "14N", "quadrupole_coupling_size_MHz": 1.23, "highest_NQR_line_MHz": 1.17}, "N3": {"Vzz_1e21_V_per_m2": -2.72, "asymmetry": 0.45, "Vzz_axis": "along a (towards a neighbouring Ta)", "isotope": "14N", "quadrupole_coupling_size_MHz": 1.34, "highest_NQR_line_MHz": 1.16}, "N4": {"Vzz_1e21_V_per_m2": -2.34, "asymmetry": 0.46, "Vzz_axis": "towards a neighbouring Ta", "isotope": "14N", "quadrupole_coupling_size_MHz": 1.16, "highest_NQR_line_MHz": 0.998}}}, "ground_state": {"method": "r²SCAN", "program": "dft", "energy_above_hull_meV_per_atom": 10, "magnetic_order": "none"}, "notes_on_the_results": {"notes": ["By Löwdin's projections, N1's p orbital along the axis of Vzz holds 1.47 electrons, and the two across it 1.38 each on average; N2's p orbital along the axis of Vzz holds 1.45 electrons, and the two across it 1.38 each on average; N3's p orbital along the axis of Vzz holds 1.45 electrons, and the two across it 1.38 each on average. These counts move charge from anions to cations, so they compare only between sites with like neighbours, and to about 0.03 electron. In our tests an imbalance of under 0.2 electron followed the gradient poorly.", "Where the asymmetry is near 1, Vzz's sign and axis say little.", "The remaining notes are on the crystal's structure and ground state.", "The crystal lies 10 meV per atom above another structure of this formula, one from OQMD in space group P1."]}, "run_times": {"this_property": ["r²SCAN single point with electric field gradients (40 atoms, 90 k-points): 59 s on 16 vCPUs (Intel Xeon).", "r²SCAN single point (40 atoms, 90 k-points): 36 s on 16 vCPUs (Intel Xeon).", "Together these used 25 vCPU-minutes."]}}